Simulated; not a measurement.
{"formula": "SrMn(SeO3)2", "space_group": "P2_1/c", "property": "band gap and magnetic moments under pressure", "method": {"name": "r²SCAN+U (U = 1.7 eV on Mn), from cells of slightly less and more volume with the shape and atoms relaxed, at 0 K", "program": "dft", "known_error": "In our tests of r²SCAN on nine mostly stiff crystals without moments, the gap's dE/d ln V was on average 1.0 eV from the measured one and its dE/dP 7 meV per GPa, though a soft crystal's error per GPa can be many times that, and those tests say nothing of a magnet's slopes."}, "notes": ["The remaining notes are on the crystal's structure and ground state.", "In our tests on oxides, the gap in r²SCAN with a U missed measured ones by 0.5 eV on average, and was about as often too wide as too narrow.", "r²SCAN+U can choose the wrong magnetic order, or give one to a crystal that really has none."], "caution": "Some of these results are doubtful; see the notes after them.", "structure": {"cell": {"a": 4.467, "b": 14.817, "c": 10.333, "beta": 111.58}, "sites": [["Sr", "4e", 0.2054, 0.1167, 0.4621], ["Mn", "4e", 0.0169, 0.1549, 0.7841], ["Se", "4e", 0.1414, 0.6981, 0.4288], ["Se", "4e", 0.4519, -0.0014, 0.2226], ["O", "4e", 0.0742, 0.5114, 0.7246], ["O", "4e", 0.0962, 0.2012, 0.243], ["O", "4e", 0.1273, 0.1998, 0.9893], ["O", "4e", 0.2318, 0.6885, 0.9391], ["O", "4e", 0.3452, 0.5328, 0.1108], ["O", "4e", 0.4608, 0.1157, 0.7623]], "relaxed_in": "r²SCAN+U (U = 1.7 eV on Mn)", "starting_structure": "a measured one from the Crystallography Open Database"}, "values": {"gap_slope_with_pressure_meV_per_GPa": -30.0, "gap_slope_with_log_volume_eV": 1.04, "least_direct_gap_slope_with_log_volume_eV": 0.85, "log_moment_slope_with_log_volume": 0.03, "hydrostatic_bulk_modulus_GPa": 34.7}, "ground_state": {"method": "r²SCAN+U", "program": "dft", "energy_above_hull_meV_per_atom": 0, "band_gap_eV": 3.89, "magnetic_order": "antiferromagnetic"}, "notes_on_the_results": {"notes": ["With 2% less and more volume (steps of 0.02 in ln V), and the shape and atoms relaxed, in the same magnetic order, the pressure changes by +0.74 and −0.65 GPa, which is a bulk modulus of 34.7 GPa. Each 1% of volume changes a by 0.37%, b by 0.36% and c by 0.20%, and the angles too.", "The r²SCAN+U gap changes by −23 meV when squeezed and by +18 meV when stretched, so dE/d ln V is 1.04 eV and dE/dP is −30.0 meV per GPa.", "The least direct gap changes by −18 meV when squeezed and by +16 meV when stretched, so its dE/d ln V is 0.85 eV and its dE/dP is −24.4 meV per GPa.", "The integral of the spin density's size, which is 0.50 μB per atom, changes by −0.06% when squeezed and by +0.06% when stretched, so d ln m/d ln V is 0.03.", "A slope of under 1 eV in the volume is within the method's error, so even its sign is unsure."]}, "run_times": {"this_property": ["r²SCAN+U relaxation in a fixed cell, 9 runs (80 atoms, 40 k-points, spin-polarised): from 2.5 min (3 steps) to 5.0 min (7 steps) on 16 vCPUs (AMD EPYC), summing to 32 min.", "r²SCAN+U single point with band energies, 3 runs (80 atoms, 40 k-points, bands at 29 k-points, spin-polarised): 2.0 to 3.1 min each on 16 vCPUs (AMD EPYC), summing to 7.8 min.", "Together these used 11 vCPU-hours."]}}